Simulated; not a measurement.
{"formula": "Dy3Ru4Al12", "space_group": "P6_3/mmc", "property": "relaxed structure and formation energy", "method": {"name": "r²SCAN", "program": "our DFT code", "known_error": "On compounds of trivalent lanthanides with 4f in the core in our tests, it missed measured volumes by 1.5% and five formation enthalpies by 0.1 eV per atom on average. Its competing phases and elements may have used any of our builds. Put on one zero, their energies agreed within 0.13 meV per atom in nine of ten, but about one magnetic run in fifty ended in another state."}, "notes": ["A learned potential took the relaxation's first steps, and DFT finished it. No distortion of lower symmetry was looked for, except any that an order of spins or orbitals brings, so the crystal may be unstable against one.", "The hull is built from a list of measured and predicted phases of these elements, in the same method. Most of those were relaxed by a learned potential and then loosely by DFT, which in a few left the potential's cell as it was.", "The states at the Fermi level are averaged over about 0.1 eV.", "A label such as Ru1 counts that element's sites, in the structure's order.", "Our list of phases has no other structure of this formula, so none was compared.", "Dy is calculated as trivalent, with its 4f electrons held in the core, so their moment and levels are left out. Its PAW file is pslibrary's, regenerated with an added f projector that was set by agreement with VASP.", "Holding 4f in the core leaves false steps in formation energy from one lanthanide to the next. The energy above the hull mostly cancels these steps. A frozen 4f shell overstates the lanthanides' contraction."], "caution": "Some of these results are doubtful; see the notes after them.", "values": {"formation_energy_eV_per_atom": -0.725, "energy_above_hull_meV_per_atom": 0, "band_gap_eV": 0.0, "states_at_fermi_level_per_eV_per_atom": 0.39, "unenhanced_sommerfeld_coefficient_mJ_per_K2_per_mol_of_atoms": 0.91, "density_g_per_cm3": 6.39, "volume_Å3_per_atom": 16.62, "magnetic_order_without_4f_moments": "ferromagnetic", "kind_of_order_is_decided_in_this_method": false, "net_moment_without_4f_moments_μB_per_formula_unit": 0.73, "dimensions_of_bonding": 3, "is_polar": false, "nearest_neighbours_Å": {"Ru–Al": 2.38, "Dy–Al": 2.94}, "neighbours": {"Dy": "11 Al at 2.94 to 3.19 Å, 4 Ru at 3.34 Å and 2 Dy at 3.68 Å", "Ru1": "8 Al (2 at 2.38 and 6 at 2.57 Å) [cube]", "Ru2": "8 Al (2 at 2.53, 2 at 2.55 and 4 at 2.67 Å) and 4 Dy at 3.34 Å [icosahedron]", "Al1": "2 Ru at 2.38 Å (180° apart), 3 Dy at 2.94 Å and 6 Al at 2.96 Å", "Al2": "3 Ru at 2.53 Å, 6 Al (3 at 2.72 and 3 at 2.94 Å) and 3 Dy at 3.12 Å [icosahedron]", "Al3": "2 Ru at 2.55 Å, 8 Al (2 at 2.78, 4 at 2.80 and 2 at 2.94 Å) and 2 Dy at 3.02 Å [icosahedron]", "Al4": "3 Ru (1 at 2.57 and 2 at 2.67 Å), 7 Al at 2.72 to 3.29 Å and 3 Dy (1 at 3.14 and 2 at 3.19 Å)"}, "lowest_mixture_of_other_formulas": [{"formula": "RuAl2", "space_group": "Fddd", "share_of_atoms": 0.526, "formation_energy_eV_per_atom": -0.769, "structure_is_from": "the Materials Project"}, {"formula": "DyAl2", "space_group": "Fd-3m", "share_of_atoms": 0.263, "formation_energy_eV_per_atom": -0.591, "structure_is_from": "the Materials Project"}, {"formula": "Dy2RuAl3", "space_group": "P6_3/mmc", "share_of_atoms": 0.21, "formation_energy_eV_per_atom": -0.69, "structure_is_from": "Alexandria"}], "energy_above_that_mixture_meV_per_atom": -20}, "measured": ["The measured magnetic order of its Dy atoms is antiferromagnetic (quoted by Ishihara et al., arXiv:2605.01447, 2026). The calculation holds the 4f electrons of Dy in the core, and so leaves out their moments.", "A real order can be non-collinear, or repeat over a longer distance than any of the few arrangements that are calculated.", "Measured: density 6.3 g/cm³ (Gd3Ru4Al12 type, single crystal, 298 K)."], "structure": {"cell": {"a": 8.762, "c": 9.501}, "sites": [["Dy", "6h", 0.1934, 0.3868, 0.25], ["Ru", "2a", 0, 0, 0], ["Ru", "6g", 0.5, 0, 0], ["Al", "2b", 0, 0, 0.25], ["Al", "4f", "1/3", "2/3", 0.0092], ["Al", "6h", 0.561, 0.122, 0.25], ["Al", "12k", 0.1623, 0.3246, 0.5769]], "relaxed_in": "r²SCAN", "before_relaxation": {"source": "a calculated one from the Materials Project", "space_group": "P6_3/mmc", "cell": {"a": 8.762, "c": 9.494}, "sites": [["Dy", "6h", 0.1931, 0.3862, 0.25], ["Ru", "2a", 0, 0, 0], ["Ru", "6g", 0.5, 0, 0], ["Al", "2b", 0, 0, 0.25], ["Al", "4f", "1/3", "2/3", 0.0091], ["Al", "6h", 0.5611, 0.1222, 0.25], ["Al", "12k", 0.1624, 0.3248, 0.5768]]}}, "notes_on_the_results": {"notes": ["The formation energy is relative to hcp Dy (taken without spin, though weak 5d moments would lower that metal by about 20 meV per atom in r²SCAN with 4f frozen), hcp Ru and fcc Al.", "The relaxed crystal is itself among the listed phases, one from the Materials Project, and the Materials Project or the COD lists a sample in its space group.", "The magnetic order is undecided, since the lowest states are too close to rank with confidence. DFT often gives a metal weak moments, outside its 4f shells, that the real one lacks, so this one's may not be real. In the real crystal, ordered 4f spins can induce such weak moments, and set their order."]}, "run_times": {"relaxation_and_ground_state": ["The learned potential PET-OMat, first guess at the structure, which DFT may not use (38 atoms): 16 s on 4 vCPUs (AMD EPYC).", "Our DFT code, r²SCAN single point, 9 runs: from 9 s (38 atoms, 4×4×4 k-mesh, light settings) to 86 s (76 atoms, 32 k-points, spin-polarised, light settings) on 16 vCPUs (AMD EPYC), summing to 5.9 min.", "Our DFT code, r²SCAN relaxation (38 atoms, 100 k-points, spin-polarised, 5 steps): 51 s on 16 vCPUs (AMD EPYC).", "Our DFT code, r²SCAN single point with band energies (38 atoms, 6×6×6 k-mesh, bands at 58 k-points, spin-polarised): 82 s on 16 vCPUs (AMD EPYC).", "Together these used 2.2 vCPU-hours."]}}